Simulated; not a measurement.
{"material": "amorphous SiO₂/largely crystalline HfO₂ with an oxide layer of 75% Pb and 25% Sm", "family": "dipole layers between amorphous silica and largely crystalline hafnia", "design": {"dopant": "Pb", "codopant": "Sm", "share": 25}, "added_cations_1e14_per_cm2": {"Pb": 5.44, "Sm": 1.81}, "method": "Learned potentials made this structure. NEP89 quenched the two films, and PET-MAD relaxed them, and then, with every mass set to 25 u, melted the middle of the stack at 5000 K, held it at 3200 K for 4.5 ps, cooled it to 1400 K in 9 ps and then to 100 K, and relaxed it. r²SCAN in our DFT code at 500 eV (PAW, Γ point, dipole correction) then relaxed it for up to 12 steps, towards 0.12 eV/Å. Atoms tagged 0 stayed where the potentials put them, and those tagged 2 moved as one body. The undoped stacks' and crystalline oxides' values were calculated beforehand in our DFT code, with the same PAW files. A threshold shift is the vacuum step of a blank, which is the same stack with a layer of HfO₂, less this stack's. The learned potential is poor for open 4f shells, so it melted Y in place of Sm, and only the DFT relaxation tells the two apart. There Sm is trivalent, with its 4f electrons held in the core, so their levels are left out of the gap.", "check_against_measurements": "This method missed its check: for six elements, differences between mean shifts were 0.32 V off, where 0.25 was allowed and predicting no change gives 0.44. That supports a large change's direction, and not its size. The other quantities are unchecked. No measured shift was compared for Pb. No measured shift was compared for Sm.", "limits": "There is no silicon channel, gate metal or fixed charge, and the layer was put at the interface by hand. The potentials have no explicit long-range electrostatics. PET-MAD's energies favour large dipoles more than r²SCAN's do, so it probably exaggerates differences between layers. The slab's free faces can set its gap. The melt's height is fixed by an assumed volume for each oxide, which the added thickness mostly repeats.", "note": "This is one small glass. Its step scatters from glass to glass by 0.6 to 1.2 V, depending on the layer, so only the mean of many is a prediction. A state's shares are as our DFT code divides it among the atoms, and another division would give other shares.", "caution": "Some of these results are doubtful; see the notes after them.", "zero_of_the_shifts": "The blank only adds HfO₂ to HfO₂, which should shift nothing, yet its vacuum step lies 0.26 ± 0.05 V from that of the stack with no layer, for an unknown cause. So the zero of these shifts is unsure by about that much, and those from the blank were mostly more negative than the measured ones.", "threshold_shift_of_all_cells_V": {"mean": -0.701, "standard_error": 0.072, "cells": 126, "mean_from_the_stack_with_no_layer": -0.436}, "r2SCAN": {"vacuum_step_hafnia_less_silica_eV": -1.468, "slab_gap_eV": 2.993, "highest_filled_state_shares": {"O": 0.8, "Si": 0.03, "Hf": 0.01, "Sm": 0.0, "Pb": 0.16}, "lowest_empty_state_shares": {"O": 0.34, "Si": 0.02, "Hf": 0.01, "Sm": 0.0, "Pb": 0.63}, "threshold_shift_V": 0.365, "largest_force_left_eV_per_angstrom": 0.444, "dopants": {"Pb": {"effective_coordination_number": 3.27, "oxygen_bond_angstrom": 2.349, "share_of_its_oxygens_on_Si": 0.76, "share_of_its_oxygens_on_Hf": 0.48}, "Sm": {"effective_coordination_number": 5.58, "oxygen_bond_angstrom": 2.313, "share_of_its_oxygens_on_Si": 0.67, "share_of_its_oxygens_on_Hf": 0.5}}, "Si_O_Si_bridges": 39, "oxygens_on_one_Si": 19, "O_O_bonds": 0}, "structure_from_the_learned_potentials": {"cell_angstrom": [10.5, 10.5, 29.0], "elements": "O Si O Si O O Si Si O Si O Si O O O O Si O O O O Si Si O O O Si O O O O O Si O O O O Si O O O O Si O O Si Si Si O O O Si O O Si O O O O O O Si Si O O O O O Si Si Si Si O O O O O Hf O Hf O Hf O O O O Hf O O O Hf O O O Hf Hf O O O O O Hf O O O Hf O O O O O Hf Hf Hf Hf Hf Hf O O Hf O O O O Hf Hf O Hf O O Hf O Hf O O O O Hf Hf Hf O O O O O Sm O Pb O Pb O Pb Pb O Sm Pb O O Pb O O", "tags": "11000111100000111010100001100110101010001001010000001100100111111111110012121112111122121221121111122122122212211212212221221212222211112212121111111111111111111", "positions_angstrom": [[9.344, 0.419, 16.767], [3.128, 4.362, 13.336], [5.775, 4.204, 5.27], [0.482, 7.724, 5.914], [7.397, 4.171, 7.28], [2.942, 3.477, 9.639], [5.48, 0.412, 10.234], [8.008, 7.095, 16.917], [1.683, 4.996, 13.178], [7.151, 4.893, 5.833], [1.87, 5.605, 8.149], [2.647, 4.184, 8.159], [4.549, 8.046, 6.171], [10.038, 4.964, 7.145], [7.401, 2.727, 9.38], [6.341, 5.72, 10.59], [5.875, 6.898, 9.653], [0.224, 9.252, 5.369], [7.344, 7.822, 9.659], [6.677, 8.81, 7.284], [3.996, 4.023, 11.975], [1.114, 0.074, 5.822], [10.056, 5.0, 5.514], [2.691, 8.866, 8.075], [0.391, 0.531, 7.19], [3.389, 0.518, 14.351], [3.88, 2.867, 10.844], [0.072, 7.45, 7.489], [1.223, 1.496, 5.041], [10.079, 5.971, 9.595], [8.136, 1.289, 11.655], [8.544, 4.627, 5.009], [3.398, 8.893, 9.582], [0.797, 4.043, 5.033], [3.186, 1.636, 11.737], [3.434, 2.932, 5.325], [6.807, 10.388, 9.378], [5.918, 7.465, 6.802], [4.088, 4.281, 7.424], [10.306, 6.548, 5.031], [9.461, 7.887, 17.001], [8.363, 1.619, 7.375], [0.286, 5.98, 8.17], [9.234, 3.527, 11.073], [2.669, 10.062, 5.875], [7.959, 5.77, 14.626], [9.507, 0.617, 7.997], [7.537, 9.067, 8.63], [5.611, 6.534, 8.095], [2.092, 7.518, 5.862], [8.942, 9.605, 8.102], [4.738, 3.371, 6.227], [5.611, 10.31, 11.725], [9.641, 1.287, 9.494], [7.131, 2.637, 7.765], [1.788, 3.089, 7.287], [6.828, 4.587, 14.507], [5.706, 2.26, 6.998], [6.842, 6.506, 5.865], [5.505, 5.018, 16.72], [5.155, 2.048, 10.262], [8.571, 2.209, 10.412], [5.399, 4.373, 15.271], [4.556, 7.794, 9.993], [7.221, 8.242, 17.929], [4.174, 10.338, 9.468], [5.464, 9.944, 16.442], [2.264, 8.99, 10.697], [10.48, 1.591, 16.589], [2.569, 1.378, 13.27], [1.808, 2.898, 5.649], [3.081, 8.616, 6.509], [1.027, 1.114, 12.894], [2.045, 8.98, 23.987], [9.074, 2.676, 19.823], [5.545, 8.978, 23.983], [5.682, 7.96, 20.025], [0.223, 6.578, 19.916], [4.189, 5.034, 14.369], [3.796, 2.58, 23.549], [1.994, 2.675, 19.952], [3.774, 1.516, 19.867], [7.24, 0.293, 18.348], [3.672, 5.37, 18.55], [3.798, 4.05, 22.158], [7.297, 4.049, 22.167], [5.443, 4.161, 18.535], [2.054, 6.537, 23.931], [9.179, 7.979, 19.73], [0.294, 4.053, 22.17], [7.294, 2.576, 23.553], [0.375, 10.244, 18.619], [5.445, 0.151, 20.25], [9.044, 6.536, 23.938], [3.823, 6.872, 19.832], [0.269, 1.413, 19.874], [3.716, 0.273, 18.231], [7.292, 7.096, 15.427], [1.946, 5.396, 20.363], [2.048, 3.729, 23.978], [7.299, 1.324, 21.967], [5.51, 9.478, 18.499], [3.803, 6.578, 21.972], [0.287, 1.327, 21.972], [0.418, 5.417, 18.198], [5.548, 5.167, 22.455], [0.292, 9.298, 22.173], [7.298, 6.576, 21.976], [7.75, 5.883, 18.049], [3.793, 9.298, 22.166], [9.043, 3.727, 23.987], [3.149, 2.245, 16.138], [2.062, 4.135, 18.544], [3.796, 7.829, 23.559], [2.207, 9.394, 18.367], [0.294, 7.832, 23.566], [9.045, 5.168, 22.462], [2.142, 0.163, 20.346], [5.546, 1.284, 23.919], [7.295, 7.828, 23.563], [3.794, 1.323, 21.967], [3.956, 8.188, 18.287], [7.297, 9.296, 22.168], [5.546, 6.534, 23.932], [8.975, 9.585, 18.366], [0.293, 2.58, 23.557], [5.512, 2.706, 20.062], [5.546, 10.412, 22.45], [0.297, 6.579, 21.981], [9.043, 8.98, 23.991], [2.043, 10.416, 22.455], [5.542, 3.726, 23.979], [7.4, 6.857, 19.873], [1.864, 7.843, 19.642], [8.967, 0.168, 20.261], [9.014, 5.485, 20.372], [2.043, 1.288, 23.923], [9.043, 10.416, 22.456], [7.331, 1.71, 19.848], [2.048, 5.169, 22.457], [3.841, 2.824, 18.109], [9.041, 1.285, 23.93], [1.456, 1.133, 16.131], [5.718, 5.437, 20.147], [2.747, 2.856, 14.031], [9.082, 4.008, 17.717], [9.027, 5.472, 15.851], [0.778, 6.716, 16.041], [2.17, 3.868, 16.512], [7.48, 10.058, 12.645], [8.621, 5.956, 13.175], [3.909, 8.946, 15.158], [1.387, 0.508, 10.564], [5.06, 2.777, 15.479], [8.494, 5.569, 10.956], [6.978, 1.188, 16.12], [7.096, 2.979, 18.021], [0.314, 2.437, 18.021], [10.391, 3.465, 13.432], [1.962, 8.701, 16.533], [9.699, 2.774, 15.798]]}, "structure_after_r2SCAN": {"cell_angstrom": [10.5, 10.5, 29.0], "elements": "O Si O Si O O Si Si O Si O Si O O O O Si O O O O Si Si O O O Si O O O O O Si O O O O Si O O O O Si O O Si Si Si O O O Si O O Si O O O O O O Si Si O O O O O Si Si Si Si O O O O O Hf O Hf O Hf O O O O Hf O O O Hf O O O Hf Hf O O O O O Hf O O O Hf O O O O O Hf Hf Hf Hf Hf Hf O O Hf O O O O Hf Hf O Hf O O Hf O Hf O O O O Hf Hf Hf O O O O O Sm O Pb O Pb O Pb Pb O Sm Pb O O Pb O O", "tags": "11000111100000111010100001100110101010001001010000001100100111111111110012121112111122121221121111122122122212211212212221221212222211112212121111111111111111111", "positions_angstrom": [[9.704, 0.544, 16.198], [3.261, 4.485, 13.166], [5.775, 4.204, 5.27], [0.482, 7.724, 5.914], [7.397, 4.171, 7.28], [2.887, 3.463, 9.602], [5.426, 0.383, 10.258], [8.356, 7.293, 16.529], [1.898, 5.275, 13.051], [7.151, 4.893, 5.833], [1.87, 5.605, 8.149], [2.647, 4.184, 8.159], [4.549, 8.046, 6.171], [10.038, 4.964, 7.145], [7.386, 2.682, 9.386], [6.216, 5.747, 10.612], [5.825, 6.916, 9.65], [0.224, 9.252, 5.369], [7.344, 7.814, 9.659], [6.677, 8.81, 7.284], [4.057, 3.971, 11.836], [1.114, 0.074, 5.822], [10.056, 5.0, 5.514], [2.691, 8.866, 8.075], [0.391, 0.531, 7.19], [3.782, 0.761, 14.204], [3.792, 2.794, 10.77], [0.072, 7.45, 7.489], [1.223, 1.496, 5.041], [10.114, 5.99, 9.598], [8.238, 1.128, 11.571], [8.544, 4.627, 5.009], [3.365, 8.917, 9.58], [0.797, 4.043, 5.033], [2.933, 1.637, 11.606], [3.434, 2.932, 5.325], [6.794, 10.339, 9.434], [5.918, 7.465, 6.802], [4.088, 4.281, 7.424], [10.306, 6.548, 5.031], [9.799, 8.114, 16.612], [8.363, 1.619, 7.375], [0.286, 5.98, 8.17], [9.203, 3.478, 11.064], [2.669, 10.062, 5.875], [8.146, 6.033, 14.344], [9.507, 0.617, 7.997], [7.537, 9.067, 8.63], [5.611, 6.534, 8.095], [2.092, 7.518, 5.862], [8.942, 9.605, 8.102], [4.738, 3.371, 6.227], [5.593, 10.281, 11.746], [9.719, 1.349, 9.44], [7.131, 2.637, 7.765], [1.788, 3.089, 7.287], [7.044, 4.854, 14.072], [5.706, 2.26, 6.998], [6.842, 6.506, 5.865], [5.864, 5.3, 16.305], [5.12, 2.003, 10.287], [8.595, 2.159, 10.386], [5.649, 4.583, 14.912], [4.565, 7.861, 9.964], [7.617, 8.548, 17.527], [4.137, 10.346, 9.468], [5.864, 10.291, 16.081], [2.295, 8.884, 10.749], [10.787, 1.771, 16.157], [2.67, 1.452, 13.266], [1.808, 2.898, 5.649], [3.081, 8.616, 6.509], [1.17, 0.898, 13.221], [2.46, 9.376, 23.583], [9.464, 3.056, 19.568], [5.961, 9.373, 23.579], [6.09, 8.361, 19.634], [0.648, 7.011, 19.512], [4.387, 5.203, 14.087], [4.211, 2.976, 23.145], [2.356, 3.096, 19.452], [4.183, 1.968, 19.455], [7.688, 0.642, 17.952], [4.189, 5.919, 18.147], [4.214, 4.446, 21.754], [7.713, 4.444, 21.763], [5.982, 4.608, 18.19], [2.469, 6.932, 23.528], [9.575, 8.336, 19.325], [0.71, 4.448, 21.766], [7.71, 2.971, 23.15], [0.728, 10.492, 18.239], [5.793, 0.546, 19.782], [9.46, 6.932, 23.534], [4.168, 7.369, 19.467], [0.668, 1.699, 19.473], [3.925, 0.91, 17.648], [7.521, 7.41, 15.063], [2.424, 5.875, 19.979], [2.464, 4.124, 23.575], [7.715, 1.719, 21.564], [6.014, 9.822, 18.103], [4.219, 6.974, 21.569], [0.703, 1.722, 21.568], [0.922, 5.854, 17.803], [5.963, 5.563, 22.051], [0.708, 9.694, 21.769], [7.714, 6.972, 21.572], [7.92, 6.177, 17.747], [4.209, 9.694, 21.762], [9.459, 4.123, 23.583], [3.535, 2.393, 16.01], [2.634, 4.648, 18.182], [4.212, 8.225, 23.156], [2.578, 9.84, 17.821], [0.71, 8.227, 23.163], [9.461, 5.564, 22.059], [2.554, 0.586, 19.917], [5.962, 1.68, 23.515], [7.711, 8.224, 23.159], [4.21, 1.719, 21.563], [4.334, 8.75, 17.949], [7.713, 9.691, 21.765], [5.962, 6.93, 23.529], [9.354, 9.886, 17.91], [0.709, 2.976, 23.153], [5.959, 3.116, 19.727], [5.962, 10.808, 22.046], [0.713, 6.974, 21.577], [9.459, 9.375, 23.587], [2.459, 10.811, 22.052], [5.958, 4.122, 23.576], [7.79, 7.233, 19.516], [2.247, 8.297, 19.187], [9.373, 0.522, 19.86], [9.455, 5.858, 19.932], [2.459, 1.684, 23.52], [9.459, 10.811, 22.053], [7.747, 2.078, 19.466], [2.464, 5.564, 22.053], [4.358, 3.354, 17.827], [9.457, 1.681, 23.526], [1.808, 1.283, 15.892], [6.164, 5.827, 19.849], [2.797, 2.999, 13.872], [9.547, 4.34, 17.528], [9.13, 5.804, 15.656], [1.126, 7.077, 15.556], [2.461, 4.018, 16.294], [7.599, 9.661, 12.1], [8.975, 6.175, 12.98], [4.418, 9.182, 14.775], [0.922, 0.076, 11.122], [5.344, 2.993, 15.152], [8.432, 5.552, 10.873], [7.369, 1.538, 15.658], [7.509, 3.301, 17.661], [0.449, 2.518, 17.63], [10.629, 3.773, 13.232], [2.382, 8.882, 16.109], [10.059, 3.021, 15.388]]}, "notes_on_the_results": {"known_limit": "Where our DFT code holds a lanthanide's 4f shell in the core, it uses pslibrary's PAW files with an added f projector. That projector was set by agreement with VASP, so a repeat in VASP isn't wholly independent. "}, "run_times": ["melt and quench of 2 cells with the learned potential PET-MAD, 64 runs (161 atoms): 2,015 to 6,331 s each on 4 vCPUs (AMD EPYC, Intel Xeon).", "r²SCAN relaxation in our DFT code, 127 runs (161 atoms): 126 to 974 s each on 16 vCPUs (AMD EPYC, Intel Xeon).", "HSE06 single point in our DFT code, 4 runs (161 atoms): 677 to 1,255 s each on 16 vCPUs (AMD EPYC, Intel Xeon)."]}